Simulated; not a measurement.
{"formula": "CaPdO(AsO4)", "space_group": "P-1", "property": "effective masses", "method": {"name": "r²SCAN without spin–orbit coupling or phonons, as the bare bands' conductivity masses, averaged over each edge's carriers at 300 K", "program": "The DFT code and BoltzTraP2 26.3.1", "known_error": "We have no test on magnets or on bands as narrow as its holes', whose masses depend strongly on the functional, and whose real carriers often hop as small polarons."}, "notes": ["A carrier's mass is the harmonic mean over directions.", "The distance to the next band is the least at one k-point, among the states within 0.1 eV of the edge.", "The moments are held in their order, which a real crystal may have lost at 300 K. Another order, even of nearly the same energy, can halve or double a heavy mass.", "The remaining notes are on the crystal's structure and ground state.", "r²SCAN can choose the wrong magnetic order, or give one to a crystal that really has none."], "caution": "Some of these results are doubtful; see the notes after them.", "structure": {"cell": {"a": 5.689, "b": 6.053, "c": 6.91, "alpha": 107.83, "beta": 98.16, "gamma": 111.4}, "sites": [["Ca", "2i", 0.3478, 0.6977, 0.2328], ["Pd", "1a", 0, 0, 0], ["Pd", "1b", 0, 0, 0.5], ["As", "2i", 0.3314, 0.6587, 0.7406], ["O", "2i", 0.0714, 0.9017, 0.2376], ["O", "2i", 0.0823, 0.6474, 0.8536], ["O", "2i", 0.2946, 0.3635, 0.5848], ["O", "2i", 0.3736, 0.8493, 0.6065], ["O", "2i", 0.4023, 0.2488, 0.0488]], "relaxed_in": "r²SCAN", "starting_structure": "a calculated one from the Alexandria database"}, "values": {"electron_mass_mₑ": 0.71, "electron_masses_by_direction_mₑ": {"at 4° from c": 0.26, "at 15° from b": 3.8, "at 7° from the normal to the bc plane": 18}, "electron_density_of_states_mass_mₑ": 2.6, "effective_density_of_conduction_states_at_300_K_per_cm3": 1e+20, "distance_to_the_next_conduction_band_of_its_spin_eV": 0.45, "hole_mass_mₑ": 3.8, "hole_masses_by_direction_mₑ": {"at 5° from b": 1.7, "at 24° from c": 7.8, "at 8° from the normal to the bc plane": 17}, "hole_density_of_states_mass_mₑ": 3.9, "effective_density_of_valence_states_at_300_K_per_cm3": 1.9e+20, "distance_to_the_next_valence_band_of_its_spin_eV": 0.06}, "ground_state": {"method": "r²SCAN", "program": "dft", "energy_above_hull_meV_per_atom": 79, "magnetic_order": "antiferromagnetic"}, "notes_on_the_results": {"notes": ["HSE06 puts a band edge in another valley, so the masses may differ from these.", "The gap of these bands, 0.15 eV, is well under HSE06's, 1.19, but HSE06 can overstate the gaps of such compounds, so either may be the nearer.", "The real crystal may be a metal, without these band edges.", "The magnetic cell is twice as large as the crystal's primitive cell. That folds the bands, so the next band can be the same one, brought from another wavevector.", "The remaining notes are on the crystal's structure and ground state.", "The crystal's relaxation began in space group C2/c with 16 atoms in the primitive cell, and didn't keep that symmetry.", "Against the structure on which the magnetic orders were first compared, the lowest one's relaxation strains the crystal by up to 5.8% and shifts atoms by up to 0.29 Å.", "Without a U, the gap in r²SCAN of a compound with moments on an open d shell can be several times too narrow."]}, "run_times": {"this_property": ["r²SCAN single point with band energies, 6 runs (32 atoms, 256 k-points, spin-polarised): from 64 s (bands at 1 k-point) to 3.1 min (bands at 320 k-points) on 16 vCPUs (AMD EPYC), summing to 13 min.", "BoltzTraP2, band interpolation and Boltzmann transport (32 atoms, 10 bands, 587 irreducible k-points): 7 s on 4 vCPUs (AMD EPYC).", "Together these used 3.5 vCPU-hours."]}}